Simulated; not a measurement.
{"property": "core-level binding energies and their shifts (XPS)", "surface": "amorphous SiO₂ with 4.1 OH per nm²", "species": "O (oxygen atom), adsorbed whole. It is bonded to 1 O and 1 Si of the surface. Within the slab 1 Si–O bond opened.", "structure_from": "r²SCAN+rVV10 in our DFT code relaxed it, after a search with a learned potential. It's the lowest structure found in which the adsorbate stays whole, and its reactions, which may lead lower, weren't searched for. In that functional it lies at -1.85 eV from the clean slab and the free adsorbate.", "series": ["Core levels after adsorption of single atoms on amorphous SiO₂ with 4.1 OH per nm², changing the element", "Core levels after adsorption of OHx on amorphous SiO₂ with 4.1 OH per nm², changing the number of H", "Core levels after adsorption of O on hydroxylated amorphous oxides, changing the oxide", "Core levels after adsorption of O on hydroxylated SiO₂, changing its form and face", "Core levels after adsorption of O on the metals, nitrides and oxides that meet in selective deposition, changing the surface", "Core levels after adsorption of O on amorphous SiO₂, changing how the surface is ended"], "slab": "The slab was cut from a glass that the learned potential PET-MAD-S 1.6 quenched from the melt, and that r²SCAN+rVV10 relaxed to zero stress. Its lower part is held, and the cut bonds there are capped with H or OH. That potential chose which silanols to condense, and annealed the top, and r²SCAN+rVV10 then chose among several forms. Here its cell has 61 O, 29 Si and 12 H in all, on 1.45 nm², which makes 0.69 of the added species per nm². This is one patch of 1.5 nm² of one glass, whose sites differ from each other and from other patches'. It has strained small rings, and hollows about 5 Å deep. The clean face is metastable, as a rearranged form of a slab of 101 atoms lies about 1.6 eV lower in r²SCAN+rVV10.", "definition": "A binding energy is the energy that takes one electron out of that atom's core shell, with the other electrons relaxed and the nuclei held, as in the main line of an X-ray photoelectron spectrum (XPS). It counts from the clean face's vacuum level, with the substrate's own lines held where they are on the clean face, as spectra are aligned in practice. A measured spectrum counts from the sample's Fermi level, and so lies several eV lower, so it's the distances between the lines here, the substrate's included, that compare with one. A shift is this line less the other, so that a positive one is a higher binding energy. Its initial-state part is the change in the depth of the shell's Kohn–Sham level without a hole, and its final-state part is the rest, which is negative where the hole is better screened. Satellites, multiplets and vibrations are left out.", "method": "Plane-wave PAW DFT in VASP 6.6.1, in r²SCAN, HSE06 and PBEsol, all on that one structure, with a cutoff of 450 eV, real-space projectors, Gaussian smearing of 0.05 eV, the Γ point, and the Coulomb kernel cut off across the vacuum. The PAW files are O, Si_GW and H. Each energy is the difference of two self-consistent total energies, with and without the hole (ΔSCF). The hole is spherical and has no spin, and the rest of the core is frozen. The runs have no spin. The electron leaves the slab. Our own classical correction turns the thin slab, with a hole in every cell, into a thick solid with one hole. It treats the hole as a charge in a layered dielectric (after Komsa and Pasquarello, Phys. Rev. Lett. 110, 095505, 2013), whose permittivity is the slab's own answer to a field in r²SCAN. With a hole the bands' fillings are held, with few or no empty bands, so VASP's warnings of too few bands and of their order are expected. The energy is minimised until a step gains under 3 meV, or for at most 16 steps (twice, if those still gain over 30), in PBEsol from the ground state's orbitals, and then in each other functional from the last one's. That aims at the state which grows out of the ground state, though where the hole pulls an empty level down, electrons can drift into it. Charges are Bader's, from critic2, and count the hole's own. They're only a rough guide to a shift, since a hole makes its atom's basin swell, and the border between two atoms of one element moves easily. So a species' gain of Bader electrons overstates what the hole draws from the slab, most of all where its atom is bonded to the surface. A bond here is a distance within about 0.4 Å of the sum of two covalent radii.", "scale": "The calculation gives only differences, so each functional is made to match one measured line of each element, which no shift depends on: O 1s at 539.9 eV in H2O gas (as given by Ozaki et al., 2016); Si 2p3/2 at 107.1 eV in SiH4 gas (our estimate from the 107.3 eV that Ozaki et al., 2016 give for Si 2p, which we take for the doublet's centre).", "known_errors": "Our lab check was on OH, water and small molecules on oxides, half of them on TiO₂. r²SCAN missed 14 measured shifts between two lines of one element in one sample by 0.30 eV on average, or 11% of their mean size (HSE06 by 0.31 eV and PBEsol by 0.29 eV), and by 1.1 at most, and had the right sign in 14 of the 14 of 0.2 eV or more. It missed 4 distances between lines of unlike elements by 0.34 eV on average, or 0.16% (HSE06 by 0.26 eV and PBEsol by 0.53 eV), and by 0.5 at most. That met our own marks. It had no case like this one, with such a species on this sort of substrate, so these values' errors may be larger. On the molecules by which we chose the PAW files, r²SCAN's shifts differed on average from those of all-electron PySCF, whose whole core relaxes, by 0.03 eV for O (2%; 8 molecules; 0.05 eV in the final-state part alone) and 0.18 eV for Si (7%; 6 molecules; 0.11 eV in the final-state part alone). In tests on a few insulators and semiconductors, a line moved by 0.03 eV on average and 0.16 at most with the holes twice as far apart, at the same coverage (21 holes, in PBEsol); by 0.03 eV on average and 0.10 at most with a thicker slab (9 holes, in PBEsol); by 0.01 eV on average and 0.08 at most with a finer k-mesh (15 holes, in PBEsol); by 0.03 eV on average and 0.13 at most with a cutoff of 600 eV and exact projectors (9 holes, in r²SCAN). Between our thin slabs of one compound, the distance of the substrate's own lines from each other varies by up to about 0.4 eV (0.7 in SrTiO₃). No shift of a surface species from a free molecule was checked against measurements, and such a one also has the error of the face's vacuum level. The lines are for this coverage, and include the field of the species in the other cells. In three PBEsol tests outside metals, a quarter of the coverage moved a line by 0.14 to 0.37 eV, or 14 to 27% of the species' change to the vacuum level. A line also depends on its structure: bonds 0.02 Å shorter moved one molecule's Hf 4f by 0.22 eV.", "substrate": {"about": "Its own lines are of a hole on one atom near the clean slab's middle, which is only 5 Å under its outermost atoms, moved by their initial-state shifts to the mean of that element's atoms there.", "binding_energy_eV": {"Si 2p3/2": {"r²SCAN": 108.86, "HSE06": 108.91, "PBEsol": 108.59}, "O 1s": {"r²SCAN": 538.2, "HSE06": 538.17, "PBEsol": 538.16}}, "standard_deviation_of_those_atoms'_levels_in_r²SCAN_eV": {"Si": 0.18, "O": 0.16}, "electronic_permittivity_in_the_slab's_middle_in_r²SCAN": 2.3, "change_of_the_vacuum_level_from_the_clean_face's_in_r²SCAN_eV": -0.06}, "lines": [{"line": "O 1s", "atom": "O1", "which_is": "O, bonded to O and Si of the surface", "atoms_like_it_with_itself": 1, "bond_lengths_ang": {"surface O": [1.47], "surface Si": [1.68]}, "height_over_the_clean_face's_outermost_heavy_atom_ang": -2.0, "doubt": "Its energy was slow to settle, probably as electrons drifted into a level that the hole pulls down. So every functional's value may include some or all of that transfer, and a measured line may be split, or lie higher. ", "binding_energy_eV": {"r²SCAN": 539.34, "HSE06": 539.54, "PBEsol": 539.3}, "shifts": [{"from": "the substrate's own line", "eV": {"r²SCAN": 1.14, "HSE06": 1.37, "PBEsol": 1.14}, "initial-state_part_in_r²SCAN_eV": 1.64, "final-state_part_in_r²SCAN_eV": -0.5}, {"from": "free H2O's O bonded to 2 H", "eV": {"r²SCAN": -0.56, "HSE06": -0.36, "PBEsol": -0.6}, "initial-state_part_in_r²SCAN_eV": 2.49, "final-state_part_in_r²SCAN_eV": -3.05}], "in_r²SCAN": {"bader_charge_without_and_with_the_hole_e": [-0.81, -0.46], "species'_gain_of_bader_electrons_with_the_hole": 0.65, "correction_for_the_hole's_images_already_included_eV": 2.14}}, {"line": "Si 2p3/2", "atom": "Si2", "which_is": "surface Si bonded to 3 O, and to O of the species", "atoms_like_it_with_itself": 1, "bond_lengths_ang": {"O": [1.6, 1.6, 1.61], "species O": [1.68]}, "height_over_the_clean_face's_outermost_heavy_atom_ang": -3.4, "binding_energy_eV": {"r²SCAN": 108.97, "HSE06": 109.05, "PBEsol": 108.71}, "shifts": [{"from": "the substrate's own line", "eV": {"r²SCAN": 0.11, "HSE06": 0.14, "PBEsol": 0.12}, "initial-state_part_in_r²SCAN_eV": 0.07, "final-state_part_in_r²SCAN_eV": 0.04}], "in_r²SCAN": {"bader_charge_without_and_with_the_hole_e": [3.22, 3.46], "correction_for_the_hole's_images_already_included_eV": 2.06}}, {"line": "O 1s", "atom": "O3", "which_is": "surface O bonded to Si, and to O of the species", "atoms_like_it_with_itself": 1, "bond_lengths_ang": {"Si": [1.68], "species O": [1.47]}, "hydrogen_bonds": ["accepted from O, 1.84 Å from the H"], "height_over_the_clean_face's_outermost_heavy_atom_ang": -2.0, "doubt": "Its energy was slow to settle, probably as electrons drifted into a level that the hole pulls down. So every functional's value may include some or all of that transfer, and a measured line may be split, or lie higher. ", "binding_energy_eV": {"r²SCAN": 539.44, "HSE06": 539.58, "PBEsol": 539.41}, "shifts": [{"from": "the substrate's own line", "eV": {"r²SCAN": 1.24, "HSE06": 1.41, "PBEsol": 1.25}, "initial-state_part_in_r²SCAN_eV": 1.71, "final-state_part_in_r²SCAN_eV": -0.47}], "in_r²SCAN": {"bader_charge_without_and_with_the_hole_e": [-0.84, -0.48], "correction_for_the_hole's_images_already_included_eV": 2.14}}], "agreement_of_the_functionals": {"shifts_whose_sign_they_agree_on": 4, "shifts_whose_sign_they_disagree_on": 0, "their_mean_span": "0.17 eV, or 22% of the shifts' mean size"}, "clean_face's_top_atoms'_binding_energies_in_r²SCAN_eV": ["O bonded to H and Si, 0.0 Å deep: 537.80", "O bonded to H and Si, 0.4 Å deep: 538.92", "Si bonded to 4 O, 1.7 Å deep: 108.88", "O bonded to 2 Si, 2.8 Å deep: 538.15"], "structure": {"about": "In Å, with z along the outward normal. The atoms with lines are numbered, and the rest of the species and the slab's nearest atoms follow.", "cell_ang": [[12.048, 0.0, 0.0], [-0.184, 12.041, 0.0], [0.0, 0.0, 21.0]], "atoms": ["O1 0.00 0.00 0.00", "Si2 0.81 -0.22 -1.45", "O3 -1.14 0.92 -0.05", "O -0.08 -0.64 -2.71", "O 1.58 1.14 -1.83", "O 1.81 -1.44 -1.10", "Si -0.83 2.50 0.43", "H -2.69 0.06 0.44", "O -2.27 3.08 0.82", "O -0.25 3.35 -0.80", "O 0.27 2.57 1.60", "O -2.58 -0.19 -2.13", "O -3.60 -0.19 0.68", "H 0.26 1.90 2.29", "Si -1.58 -1.11 -3.00", "Si 3.07 1.71 -2.07", "Si 2.58 -2.21 0.12", "O -3.05 2.35 -2.09", "O 1.45 -2.77 1.14", "O 4.01 1.02 -0.94", "Si -3.67 0.93 -2.50"]}, "run_times": ["the ground state of a slab in VASP, in PBEsol and then r²SCAN and then HSE06, with its answer to a field (102 atoms): 802 s on 16 vCPUs (AMD EPYC).", "a core hole of a slab in VASP, in PBEsol and then r²SCAN and then HSE06, 3 runs (102 atoms): 468 to 669 s each on 16 vCPUs (AMD EPYC)."]}